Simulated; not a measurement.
{"formula": "Sr2AuSn", "space_group": "P4/mmm", "property": "orbital make-up of the electronic states", "method": {"name": "r²SCAN, with Löwdin's projections of the states", "program": "our DFT code", "known_error": "In our tests on 61 crystals, our DFT code and VASP agreed within 0.05 eV on a centre and 1 point on a share nine times in ten, but another choice of orbitals often changes a share by 10 to 60% of itself, and typically moves a centre by 0.1 eV, or by 0.3 for an early metal's d and 0.7 for a metal's p."}, "notes": ["Our DFT code projects the states on free atoms' orbitals, made orthogonal by Löwdin's method, and our own script averages over energy, so counts and shares are approximate.", "A shell's centre is the mean energy of the middle 80% of its filled states, over all its element's atoms, and its marks are the means around their 10% and 90% points. Its count includes its share of the bonds, so a formally empty shell has one too.", "Energies are from the Fermi level, and states are counted down to −12 eV, or −17 for Sn 5s and Sn 5p. A shell may have gaps between its marks, so its centre is a mean and needn't be a level. Weight in a distant band can pull a mark far out, and the centre too.", "Densities of states are of both spins, and are converged to about 5%, except beside narrow peaks and in dips. Those at the Fermi level are averaged over about 0.1 eV, so beside a steep edge they take in its tail.", "The rest of the states lies in shells that aren't named, such as most elements' outer s, or in no orbital, as between the atoms. Most metals' empty p shells aren't projected on, so their neighbours' counts and shares take in part of that weight.", "The empty d shell of Sr is projected on for the shares, and not for the counts.", "The d shell of Sr is wide enough to take in part of the neighbours' states, so its weight at the Fermi level can be too high.", "These states are calculated without spin–orbit coupling, which would split Au 5d and Sn 5p."], "values": {"filled_shells": {"Au 5d": {"electrons_per_atom": 9.9, "centre_eV": -4.06, "lower_mark_eV": -4.3, "upper_mark_eV": -3.8}, "Sn 5s": {"electrons_per_atom": 1.7, "centre_eV": -6.89, "lower_mark_eV": -7.6, "upper_mark_eV": -4.6}, "Sn 5p": {"electrons_per_atom": 3.8, "centre_eV": -1.31, "lower_mark_eV": -3.2, "upper_mark_eV": -0.4}}, "states_at_the_fermi_level_per_eV_per_atom": 0.46, "mean_states_per_eV_per_atom_in_ranges_from_the_fermi_level": {"−1.5 to 0 eV": 0.6, "−0.3 to 0 eV": 0.44, "0 to 0.3 eV": 0.32, "0 to 1.5 eV": 0.41}, "shares_at_the_fermi_level_percent": {"Sn 5p": 43, "Sr 4d": 36, "Au 5d": 2, "Sn 5s": 2, "the rest": 17}, "states_at_the_fermi_level_per_eV_per_atom_of_its_element": {"Sr 4d": 0.33, "Au 5d": 0.044, "Sn 5s": 0.037, "Sn 5p": 0.78}}, "structure": {"cell": {"a": 5.693, "c": 3.777}, "sites": [["Sr", "2e", 0, 0.5, 0.5], ["Au", "1a", 0, 0, 0], ["Sn", "1c", 0.5, 0.5, 0]], "relaxed_in": "r²SCAN", "starting_structure": "a calculated one from the Alexandria database"}, "ground_state": {"method": "r²SCAN", "program": "our DFT code", "energy_above_hull_meV_per_atom": 85, "magnetic_order": "none"}, "notes_on_the_results": {"notes": ["Within 1.5 eV of the Fermi level the density of states, per eV and atom and averaged over about 0.1 eV, is highest (0.79) at −1.20 eV. It stays above half of that from −1.63 to −0.48 eV, which reaches beyond those 1.5 eV. Within 1.5 eV of the Fermi level it is lowest (0.29) at −0.35 eV."]}, "run_times": {"this_property": ["Our DFT code, r²SCAN single point with density of states, 2 runs (4 atoms, 360 k-points, 2,448-point k-mesh for the density of states): 50 to 51 s each on 4 vCPUs (Intel Xeon).", "Of these, the runs added for the analysis of the shells (methods run: r²SCAN) used 3.3 vCPU-minutes.", "Of these, the runs added for the analysis of the Fermi level (methods run: r²SCAN) used 3.4 vCPU-minutes.", "A calculation may also rest on runs that weren't added for it."]}}